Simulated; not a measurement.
{"formula": "Ba5Sb4", "space_group": "Cmce", "property": "lattice thermal conductivity", "of": {"temperature_K": 600}, "method": {"name": "the phonons' Boltzmann equation with three-phonon, four-phonon and isotope scattering, and wave-like tunnelling between branches, on forces from r²SCAN+rVV10", "program": "The DFT code, phono3py 4.13 and FourPhonon 1.3, with our own scripts for the force constants", "known_error": "In our tests near 300 K, some in PBEsol, crystals that were too anharmonic for this method or had imaginary modes came out at 0.3 to 4 times the measured value."}, "notes": ["An element's sites are numbered in the order in which the structure lists them.", "Wavevectors q are in the reciprocal axes of the conventional cell.", "The values leave out spin–orbit coupling."], "caution": "Some of these results are doubtful; see the notes after them.", "values": {"conductivity_W_per_m_K": null}, "structure": {"cell": {"a": 17.788, "b": 9.055, "c": 9.102}, "sites": [["Ba", "4a", 0, 0, 0], ["Ba", "16g", 0.1462, 0.1697, 0.3342], ["Sb", "8d", 0.1987, 0, 0], ["Sb", "8f", 0, 0.1129, 0.6127]], "relaxed_in": "r²SCAN+rVV10", "starting_structure": "a measured one from the Crystallography Open Database"}, "ground_state": {"method": "r²SCAN+rVV10", "program": "dft", "energy_above_hull_meV_per_atom": 0, "magnetic_order": "none"}, "notes_on_the_results": {"notes": ["The conductivity isn't settled, since in displacements as large as thermal motion's at 600 K the cubic forces are 30.7% of the harmonic ones, and we trust force constants of the lattice at rest only up to 30%. Its phonons' widths are on average 4.8% of their frequencies. The fitted force constants give no imaginary phonon.", "The solution itself came to 0.55 W/(m K), as a mean over directions. That and the figures below may be far off, and count as no values. In our tests, crystals that were too anharmonic mostly came out at 0.4 to 0.9 times their measured conductivities, but CuI at 4 times. The force constants were fitted to the forces in 78 randomly displaced supercells, with Born charges found by perturbation theory with r²SCAN.", "By direction, the solution came to 0.54 W/(m K) along a, 0.52 along b and 0.58 along c.", "The heat capacity is 1.01 MJ/(m³ K). In displacements as large as classical thermal motion's, the cubic forces are 31% of the harmonic ones. The strongest bonds set that figure, which says little of a loosely held atom. Over all the modes, most of which carry little heat, the phonons' widths are on average 4.8% of their frequencies. Four-phonon collisions make 11% of the scattering of those that carry the heat.", "Half of the heat is carried by phonons below 25 cm⁻¹, and nine tenths below 78, in a spectrum that reaches 158 and whose widest gap runs from 134 to 157. Half is carried by free paths of over 8.8 nm, in modes that hold 1.0% of the heat capacity. Half is carried by phonons that are faster than 1.6 km/s, and half by those that live longer than 4.7 ps. These medians follow whichever modes still carry the heat, so more scattering can raise them.", "By frequency, 34% of the heat is carried below 20 cm⁻¹, and from there, in steps of 10 cm⁻¹, the shares are 24, 13, 7, 6, 6, 3, 4 and 1%, with 4% above 100. By branch, counted from the lowest at each wavevector, the first 6 carry 18, 26, 23, 4, 2 and 1%, and the other 48 together 25%.", "These are the 8 modes with the largest shares of the heat on this mesh of 490 wavevectors, each with its number of equivalent wavevectors, its frequency, speed and lifetime, and their joint share: branch 3 at q = (1/5, 0, 0), ×2, 12 cm⁻¹, 3.3 km/s, 40 ps, 3.3%; branch 3 at q = (1/5, 0, 1/7), ×4, 21 cm⁻¹, 3.2 km/s, 13 ps, 2.5%; branch 3 at q = (0, 1/7, 0), ×2, 18 cm⁻¹, 3.3 km/s, 17 ps, 2.4%; branch 2 at q = (1/5, 0, 1/7), ×4, 13 cm⁻¹, 2.0 km/s, 30 ps, 2.3%; branch 3 at q = (0, 0, 1/7), ×2, 18 cm⁻¹, 3.3 km/s, 16 ps, 2.2%; branch 2 at q = (1/5, 1/7, 0), ×4, 13 cm⁻¹, 2.3 km/s, 19 ps, 2.0%; branch 3 at q = (1/5, 1/7, 1/7), ×8, 25 cm⁻¹, 2.7 km/s, 7.5 ps, 1.9%; branch 2 at q = (1/5, 1/7, 1/7), ×8, 16 cm⁻¹, 1.9 km/s, 14 ps, 1.8%. The modes nearest Γ also stand for the longer waves that the mesh misses, so their shares, and those of the lowest frequencies, depend on the mesh.", "It would be 10% higher without four-phonon scattering, the same with one isotope of each element, and the same by relaxation times, which treat every collision as resisting the flow. Tunnelling between modes gives 30% of it, or 0.16 W/(m K), which is left out of the shares of the heat above. Our own correction for the longest sound waves, which phono3py's mesh samples poorly, gives 8% of the conductivity. In grains of 100 nm, whose walls scatter every phonon, it is 0.49 W/(m K), or 89% as much. Of the heat in those grains, tunnelling aside, half is carried below 30 cm⁻¹ and nine tenths below 82, and the lowest three branches carry 62%. With the bulk crystal's tunnelling, the conductivity within such a grain is 0.47 W/(m K) along a, 0.47 along b and 0.52 along c. Tunnelling isn't calculated again for the mean values without four-phonon scattering, with one isotope of each element and in grains, but is held at 0.16 W/(m K).", "By the fitted force constants, the lowest optical mode at Γ is 35 cm⁻¹, moving the atoms mostly along b, with 56% of its kinetic energy on Ba (45% on Ba2 and 11% on Ba1) and 44% on Sb (27% on Sb1 and 17% on Sb2); and the lowest mode of the waves that double the cell, at the zone-boundary point q = (1, 0, 0), is 6 cm⁻¹, with 63% of its kinetic energy on Ba (55% on Ba2) and 37% on Sb (21% on Sb2 and 16% on Sb1). Under 40 cm⁻¹ the fit can be off by tens of cm⁻¹, and can hide a weak instability.", "At 600 K its phonons are strongly damped. Heat then also shifts their frequencies, which is left out, and can change the value by a third or more.", "In its harmonic spectrum, by frozen waves, a mode at Γ or on the zone's boundary is too soft, beside the calculation's noise, to be sure of its frequency or that it's real.", "The remaining notes are on the crystal's structure and ground state.", "In r²SCAN+rVV10, a gap as narrow as this crystal's is often half the real one, or less."]}, "run_times": {"this_property": ["Drawing of randomly displaced supercells: 1 s on 4 vCPUs (Intel Xeon).", "r²SCAN+rVV10 single point, 82 runs: from 35 s (54 atoms, 9 k-points) to 4.1 min (90 atoms, 18 k-points) on 16 vCPUs, summing to 2.0 h.", "r²SCAN DFPT permittivity and Born charges with their ground state (18 atoms, 36 k-points, further k-points of its own for the field's response): 14 min on 4 vCPUs (Intel Xeon).", "phono3py and FourPhonon, phonon Boltzmann transport with three-phonon scattering and randomly sampled four-phonon processes, after a fit of force constants to given forces (18 atoms, 490 three-phonon q-points): 9.8 min on 16 vCPUs (AMD EPYC).", "Together these used 36 vCPU-hours."]}}